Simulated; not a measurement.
{"material": "amorphous Hf₇₃Si₁₅Bi₁₂ oxide", "family": "optical oxide films and glasses", "design": {"base": "Hf", "second": "Bi", "second_percent": 12, "third": "Si", "third_percent": 15, "fourth": null, "fourth_percent": 0}, "nominal_atomic_percent": {"Bi": 4.08, "Hf": 24.83, "O": 65.99, "Si": 5.1}, "method": "One cell of this glass, which learned potentials quenched from the melt and DFT then relaxed. One cell's values scatter about the glass's. Springs kept the hot anions from pairing. So fast a quench leaves more disorder than a real glass has, and the composition may really crystallise or unmix. VASP then calculated the cells in r²SCAN+rVV10 at one k-point, without spin. A cell counts as relaxed if no force is over 0.15 eV/Å. A learned potential proposes how the ions follow a strain or a field, and directions in which it slides are pinned. That can leave one cell's modulus a fifth too high. The moduli are Voigt's averages, an upper bound. Neighbours are counted within 1.32 times the cation's usual distance to its three nearest anions, and their means are over the cations. The mean bond length averages each kind of bond's median. The formation energy is from the elements' crystals and molecules, whose runs had their own cutoff and k-meshes, with no correction. The electrons' responses are plain r²SCAN's. The spectrum is of independent electrons on a finer mesh, with the empty bands raised by HSE06's shift. Tauc's line is fitted where α is 30,000 to 200,000 per cm, and no gap is given where it ends well below the cells' lowest transitions. The index is at 633 nm, from ε∞ in a finite field, with that spectrum's dispersion.", "check_against_measurements": {"summary": "Against measurements on dense films and bulk glasses of oxides and oxynitrides, this method's mean error, and its root-mean-square error in a change, were: density 1% low and 5% (45 cases); Young's modulus 18% low and 21% (29 cases); index 1% high and 3% (34 cases); dielectric constant κ 3% low and 37% (76 cases); Tauc gap 13% low and 23% (31 cases, and 1 with no value). Over amorphous materials of all sorts, they were 1% high and 2% for 50 bond lengths, and 1% high and 13% for 53 coordination numbers. No formation energy or thermal conductivity was compared.", "properties": {"density": {"bar": "met", "least_change_taken_as_resolved": "12%"}, "Young's modulus": {"bar": "missed, with an error in a change of 21% (23% among films), against a bar of 11% and 64% for predicting no change", "least_change_taken_as_resolved": "26%"}, "refractive index": {"bar": "missed, with an error in a change of 4.1% among films, against a bar of 3.5% and 19% for predicting no change", "least_change_taken_as_resolved": "7%"}, "dielectric constant κ": {"bar": "missed, with an error in a change of 37% (45% among films), against a bar of 15% and 90% for predicting no change", "least_change_taken_as_resolved": "57%"}, "Tauc gap": {"bar": "missed, with an error in a change of 23%, against a bar of 9% and 39% for predicting no change", "least_change_taken_as_resolved": "26%"}, "mean bond length": {"bar": "missed, with an error in a change of 2.7% among films, against a bar of 2% and 22% for predicting no change", "least_change_taken_as_resolved": "4%"}, "mean coordination number": {"bar": "missed, with an error in a change of 13% (15% among films), against a bar of 10% and 69% for predicting no change", "least_change_taken_as_resolved": "17%"}}}, "atoms_in_the_cell": {"Bi": 4, "Hf": 25, "O": 66, "Si": 5}, "density_g_per_cm3": 8.529, "youngs_modulus_gpa": 136.243, "mean_coordination": 6.088, "mean_bond_length_angstrom": 2.092, "formation_energy_ev_per_atom": -3.365, "static_dielectric_constant": 18.551, "refractive_index": 2.085, "tauc_gap_ev": 4.71, "bulk_modulus_gpa": 122.711, "shear_modulus_gpa": 51.805, "electronic_dielectric_constant": 4.207, "hse06_gap_between_levels_at_gamma_ev": 4.248, "failures": [], "structure_from_the_learned_potential": {"cubic_cell_side_angstrom": 10.848, "positions_angstrom": {"Bi": [[10.256, 9.562, 3.949], [2.826, 4.749, 5.864], [0.459, 2.849, 4.352], [2.647, 3.698, 1.754]], "Hf": [[7.809, 5.416, 8.806], [5.764, 9.956, 5.074], [10.307, 10.206, 10.023], [7.56, 10.49, 2.213], [2.909, 9.533, 9.257], [10.171, 1.442, 1.697], [9.273, 4.702, 1.281], [1.002, 6.355, 3.039], [6.273, 3.35, 6.931], [0.083, 6.883, 10.65], [8.506, 1.433, 5.312], [4.654, 6.254, 0.441], [9.519, 5.822, 5.481], [7.522, 7.061, 2.953], [2.349, 7.98, 5.724], [7.586, 8.167, 10.375], [4.699, 10.449, 0.924], [1.911, 9.271, 1.569], [0.697, 10.844, 6.789], [5.998, 2.51, 2.028], [6.337, 0.344, 8.442], [8.607, 9.009, 7.279], [4.232, 7.576, 3.247], [4.709, 3.111, 9.822], [3.245, 1.057, 3.949]], "O": [[2.158, 8.091, 3.404], [0.715, 6.621, 5.146], [2.814, 2.499, 10.035], [9.978, 1.004, 3.807], [7.2, 1.665, 9.726], [4.08, 8.772, 5.084], [3.572, 7.58, 9.624], [3.497, 6.329, 4.706], [1.176, 8.937, 10.335], [9.036, 3.613, 4.783], [1.85, 1.175, 5.459], [10.284, 1.99, 6.605], [6.714, 2.915, 4.715], [2.361, 9.258, 7.377], [5.677, 6.466, 2.227], [3.334, 10.392, 2.689], [1.063, 9.497, 5.362], [1.65, 1.925, 2.784], [4.048, 8.375, 1.282], [1.586, 0.477, 8.675], [7.468, 4.118, 2.457], [10.257, 3.306, 2.431], [2.937, 6.458, 7.261], [9.643, 1.01, 9.055], [0.726, 2.995, 8.677], [8.952, 3.38, 8.542], [4.842, 10.22, 9.452], [7.799, 9.822, 9.122], [9.077, 10.797, 0.75], [10.42, 9.479, 8.095], [3.076, 6.028, 1.797], [6.093, 8.527, 3.581], [8.222, 6.561, 1.194], [6.537, 9.453, 0.736], [7.524, 10.795, 4.341], [8.537, 8.777, 2.691], [0.533, 7.74, 1.608], [7.49, 5.668, 4.491], [1.314, 6.228, 9.28], [0.566, 1.287, 0.03], [8.1, 7.366, 8.411], [7.334, 1.524, 6.925], [9.385, 5.502, 10.127], [8.968, 7.693, 5.799], [9.544, 8.357, 10.491], [6.238, 4.16, 8.848], [3.732, 5.099, 9.609], [4.206, 2.713, 3.058], [6.641, 9.738, 6.854], [7.898, 1.629, 2.196], [9.768, 5.982, 3.387], [5.15, 4.156, 0.757], [5.678, 0.449, 2.517], [5.115, 1.637, 0.398], [5.073, 1.994, 8.134], [0.44, 10.435, 2.131], [0.341, 5.349, 1.165], [9.512, 10.537, 6.028], [9.157, 2.865, 0.218], [7.757, 4.922, 6.875], [10.558, 4.653, 6.838], [2.847, 10.574, 0.2], [6.357, 6.572, 10.136], [4.711, 0.71, 5.234], [4.732, 4.197, 6.213], [1.791, 4.522, 3.549]], "Si": [[2.86, 6.295, 8.891], [8.715, 2.16, 9.665], [1.426, 1.84, 9.601], [7.633, 4.092, 4.081], [10.356, 3.272, 7.639]]}}, "structure_relaxed_by_dft": {"cubic_cell_side_angstrom": 10.813, "positions_angstrom": {"Bi": [[10.201, 9.458, 3.946], [2.786, 4.726, 5.83], [0.469, 2.837, 4.36], [2.632, 3.689, 1.721]], "Hf": [[7.786, 5.399, 8.773], [5.748, 9.924, 5.052], [10.276, 10.181, 10.006], [7.54, 10.473, 2.197], [2.897, 9.508, 9.223], [10.179, 1.438, 1.721], [9.256, 4.689, 1.279], [1.02, 6.323, 3.014], [6.245, 3.322, 6.902], [0.084, 6.864, 10.613], [8.483, 1.416, 5.259], [4.624, 6.264, 0.429], [9.468, 5.792, 5.466], [7.497, 7.028, 2.934], [2.336, 7.966, 5.7], [7.572, 8.121, 10.365], [4.686, 10.428, 0.918], [1.902, 9.237, 1.564], [0.683, 10.809, 6.772], [5.974, 2.517, 2.072], [6.324, 0.329, 8.406], [8.578, 8.985, 7.264], [4.224, 7.563, 3.239], [4.729, 3.092, 9.806], [3.232, 1.051, 3.944]], "O": [[2.148, 8.07, 3.389], [0.718, 6.591, 5.118], [2.826, 2.492, 10.008], [9.969, 0.969, 3.809], [7.157, 1.673, 9.691], [4.057, 8.771, 5.054], [3.562, 7.558, 9.586], [3.489, 6.321, 4.681], [1.184, 8.888, 10.302], [8.98, 3.584, 4.774], [1.86, 1.203, 5.467], [10.244, 1.971, 6.589], [6.653, 2.894, 4.647], [2.339, 9.23, 7.348], [5.659, 6.452, 2.205], [3.329, 10.351, 2.681], [1.082, 9.508, 5.323], [1.612, 1.88, 2.772], [4.028, 8.334, 1.267], [1.587, 0.474, 8.652], [7.442, 4.139, 2.432], [10.238, 3.308, 2.437], [2.931, 6.448, 7.226], [9.616, 1.013, 9.027], [0.734, 2.995, 8.646], [8.915, 3.376, 8.517], [4.827, 10.191, 9.428], [7.803, 9.807, 9.104], [9.037, 10.809, 0.746], [10.394, 9.443, 8.077], [3.032, 6.005, 1.787], [6.088, 8.482, 3.586], [8.191, 6.559, 1.156], [6.513, 9.426, 0.727], [7.513, 10.719, 4.324], [8.5, 8.748, 2.626], [0.516, 7.71, 1.609], [7.447, 5.651, 4.483], [1.314, 6.195, 9.243], [0.573, 1.296, 0.033], [8.094, 7.348, 8.404], [7.322, 1.511, 6.884], [9.369, 5.488, 10.09], [8.929, 7.671, 5.769], [9.526, 8.346, 10.476], [6.221, 4.146, 8.81], [3.734, 5.074, 9.571], [4.159, 2.704, 3.059], [6.612, 9.701, 6.838], [7.88, 1.65, 2.253], [9.714, 5.957, 3.36], [5.111, 4.135, 0.786], [5.66, 0.443, 2.536], [5.114, 1.627, 0.426], [5.061, 1.981, 8.101], [0.412, 10.381, 2.101], [0.365, 5.319, 1.159], [9.479, 10.484, 6.005], [9.12, 2.867, 0.229], [7.747, 4.919, 6.844], [10.527, 4.64, 6.815], [2.826, 10.544, 0.202], [6.317, 6.552, 10.094], [4.702, 0.723, 5.232], [4.718, 4.18, 6.173], [1.821, 4.493, 3.562]], "Si": [[2.861, 6.266, 8.851], [8.682, 2.155, 9.646], [1.434, 1.842, 9.572], [7.59, 4.082, 4.057], [10.32, 3.258, 7.618]]}}, "run_times": ["melt and quench on the learned potential PET-MAD-S 1.6 (with VASP's single points, to correct its pressure), 6 runs (97 to 100 atoms): 5,020 to 6,622 s each on 4 vCPUs (AMD EPYC, Intel Xeon).", "r²SCAN+rVV10 relaxation in VASP, 6 runs (97 to 100 atoms): 252 to 493 s each on 16 vCPUs (AMD EPYC, Intel Xeon).", "r²SCAN response to a field in VASP, 4 runs (97 to 100 atoms): 847 to 1,348 s each on 16 vCPUs (Intel Xeon).", "r²SCAN response to a field in VASP (again, by damped steps, as the Born charges had missed their sum rule), 4 runs (97 to 100 atoms): 1,319 to 1,554 s each on 16 vCPUs (AMD EPYC).", "r²SCAN+rVV10 force constants in VASP, 4 runs (97 to 100 atoms): 418 to 535 s each on 16 vCPUs (AMD EPYC, Intel Xeon).", "r²SCAN+rVV10 elastic constants in VASP, 6 runs (97 to 100 atoms): 749 to 1,390 s each on 16 vCPUs (AMD EPYC, Intel Xeon).", "HSE06 levels in VASP, 4 runs (97 to 100 atoms): 172 to 253 s each on 16 vCPUs (Intel Xeon).", "r²SCAN optical spectrum in VASP, 4 runs (97 to 100 atoms): 739 to 940 s each on 16 vCPUs (AMD EPYC, Intel Xeon)."]}